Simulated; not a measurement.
{"formula": "Ag5PSe6", "space_group": "C2/m", "property": "relaxed structure and formation energy", "method": {"name": "r²SCAN", "program": "dft", "known_error": "On compounds other than oxides and halides in our tests, it missed measured formation enthalpies by 0.06 eV per atom and volumes by 1.6% on average. Its competing phases and elements may have used any of our builds. Put on one zero, their energies agreed within 0.13 meV per atom in nine of ten, but about one magnetic run in fifty ended in another state."}, "notes": ["A learned potential took the relaxation's first steps, and DFT finished it. No distortion of lower symmetry was looked for, except any that an order of spins or orbitals brings, so the crystal may be unstable against one.", "The hull is built from a list of measured and predicted phases of these elements, in the same method. Most of those were relaxed by a learned potential and then loosely by DFT, which in a few left the potential's cell as it was.", "In our tests the cohesive energies of 22 transition metals missed by 0.4 eV per atom on average, and a compound carries its elements' errors in proportion.", "The states at the Fermi level are averaged over about 0.1 eV.", "A label such as Ag1 counts that element's sites, in the structure's order.", "The formation energy is relative to fcc Ag, black P (measured enthalpies usually start from red P or else from white P, which lies higher) and trigonal Se.", "Our list of phases has no other structure of this formula, so none was compared."], "values": {"formation_energy_eV_per_atom": -0.053, "energy_above_hull_meV_per_atom": 100, "cohesive_energy_eV_per_atom": 2.79, "band_gap_eV": 0.0, "states_at_fermi_level_per_eV_per_atom": 0.44, "unenhanced_sommerfeld_coefficient_mJ_per_K2_per_mol_of_atoms": 1.03, "density_g_per_cm3": 7.0, "volume_Å3_per_atom": 20.65, "magnetic_order": "none", "dimensions_of_bonding": 3, "is_polar": false, "nearest_neighbours_Å": {"P–Se": 2.54, "Ag–Se": 2.61}, "neighbours": {"Ag1": "6 Se (4 at 2.72 and 2 at 3.09 Å) [AgSe₆ octahedron, uneven bonds, angles 82 to 98°]", "Ag2": "6 Se (2 at 2.61, 2 at 2.78 and 2 at 2.98 Å) [AgSe₆ octahedron, uneven bonds, angles 83 to 99°]", "Ag3": "6 Se (2 at 2.66, 2 at 2.68 and 2 at 3.02 Å) [AgSe₆ octahedron, uneven bonds, angles 79 to 97°]", "P": "6 Se at 2.54 Å", "Se1": "1 P at 2.54 Å and 5 Ag (2 at 2.66, 2 at 2.78 and 1 at 3.09 Å)", "Se2": "1 P at 2.54 Å and 5 Ag at 2.61 to 3.02 Å"}, "shortest_distances_of_other_pairs_Å": {"Ag–Ag": 3.61}, "lowest_mixture_of_other_formulas": [{"formula": "Ag7PSe6", "space_group": "P2_13", "share_of_atoms": 0.5, "formation_energy_eV_per_atom": -0.167, "structure_is_from": "the Materials Project"}, {"formula": "Ag2PSe3", "space_group": "P2_12_12_1", "share_of_atoms": 0.286, "formation_energy_eV_per_atom": -0.174, "structure_is_from": "the Materials Project"}, {"formula": "AgSe2", "space_group": "Pnnm", "share_of_atoms": 0.214, "formation_energy_eV_per_atom": -0.088, "structure_is_by_analogy": true}], "energy_above_that_mixture_meV_per_atom": 100}, "structure": {"cell": {"a": 6.874, "b": 11.525, "c": 6.722, "beta": 111.46}, "sites": [["Ag", "2a", 0, 0, 0], ["Ag", "4g", 0, 0.3432, 0], ["Ag", "4h", 0, 0.1728, 0.5], ["P", "2d", 0, 0.5, 0.5], ["Se", "4i", 0.2515, 0, 0.7009], ["Se", "8j", 0.2168, 0.3452, 0.7523]], "relaxed_in": "r²SCAN", "before_relaxation": {"source": "a calculated one from the Alexandria database", "space_group": "C2/m", "cell": {"a": 6.905, "b": 11.606, "c": 6.77, "beta": 111.29}, "sites": [["Ag", "2a", 0, 0, 0], ["Ag", "4g", 0, 0.3427, 0], ["Ag", "4h", 0, 0.1729, 0.5], ["P", "2d", 0, 0.5, 0.5], ["Se", "4i", 0.2501, 0, 0.7018], ["Se", "8j", 0.218, 0.3449, 0.753]]}}, "notes_on_the_results": {"notes": ["Through their 6 Se, Ag1 and Ag2 each share edges with 10 Ag and 2 P, and corners with 4 Ag (Ag–Se–Ag 166 to 173°) and 2 P. Through its 6 Se, Ag3 shares edges with 9 Ag and 3 P, and corners with 6 Ag (Ag–Se–Ag 166 to 173°). Through its 6 Se, P shares edges with 12 Ag, and corners with 6 Ag.", "No lower state came from starting with parallel or opposed spins."]}, "run_times": {"relaxation_and_ground_state": ["The learned potential PET-MAD, first guess at the structure, which DFT may not use (12 atoms): 10 s on 4 vCPUs (AMD EPYC).", "r²SCAN single point, 3 runs (12 atoms): from 21 s (32 k-points, spin-polarised) to 30 s (160 k-points, light settings) on 4 vCPUs (Intel Xeon), summing to 75 s.", "r²SCAN single point, 9 runs: from 11 s (12 atoms, 135 k-points, spin-polarised, light settings) to 39 s (24 atoms, 80 k-points, spin-polarised, light settings) on 16 vCPUs (Intel Xeon), summing to 3.4 min.", "r²SCAN relaxation (12 atoms, 160 k-points, 7 steps): 24 s on 16 vCPUs (Intel Xeon).", "r²SCAN single point with band energies (12 atoms, 192 k-points, bands at 282 k-points): 36 s on 16 vCPUs (Intel Xeon).", "Together these used 76 vCPU-minutes."]}}